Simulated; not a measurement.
{"formula": "LiSn3I8", "space_group": "R-3m", "property": "orbital make-up of the electronic states", "method": {"name": "r²SCAN+rVV10, with Löwdin's projections of the states", "program": "our DFT code", "known_error": "In our tests on 61 crystals, our DFT code and VASP agreed within 0.05 eV on a centre and 1 point on a share nine times in ten, but another choice of orbitals often changes a share by 10 to 60% of itself, and typically moves a centre by 0.1 eV, or by 0.3 for an early metal's d and 0.7 for a metal's p."}, "notes": ["Our DFT code projects the states on free atoms' orbitals, made orthogonal by Löwdin's method, and our own script averages over energy, so counts and shares are approximate.", "A shell's centre is the mean energy of the middle 80% of its filled states, over all its element's atoms, and its marks are the means around their 10% and 90% points. Its count includes its share of the bonds, so a formally empty shell has one too.", "Energies are from the Fermi level, and states are counted down to −17 eV. A shell may have gaps between its marks, so its centre is a mean and needn't be a level. Weight in a distant band can pull a mark far out, and the centre too.", "Densities of states are of both spins, and are converged to about 5%, except beside narrow peaks and in dips. Those at the Fermi level are averaged over about 0.1 eV, so beside a steep edge they take in its tail.", "The rest of the states lies in shells that aren't named, such as most elements' outer s, or in no orbital, as between the atoms. Most metals' empty p shells aren't projected on, so their neighbours' counts and shares take in part of that weight.", "These states are calculated without spin–orbit coupling, which would split I 5p and Sn 5p."], "caution": "The crystal's structure or ground state is in some doubt; see the notes after the results.", "values": {"filled_shells": {"Sn 5s": {"electrons_per_atom": 1.9, "centre_eV": -5.69, "lower_mark_eV": -8.3, "upper_mark_eV": -0.3}, "Sn 5p": {"electrons_per_atom": 1.8, "centre_eV": null, "lower_mark_eV": null, "upper_mark_eV": -2.2}, "I 5p": {"electrons_per_atom": 5.2, "centre_eV": -2.23, "lower_mark_eV": -4.1, "upper_mark_eV": -0.9}}, "states_at_the_fermi_level_per_eV_per_atom": 0.74, "mean_states_per_eV_per_atom_in_ranges_from_the_fermi_level": {"−1.5 to 0 eV": 0.69, "−0.3 to 0 eV": 0.68, "0 to 0.3 eV": 0.27, "0 to 1.5 eV": 0.053}, "shares_at_the_fermi_level_percent": {"I 5p": 72, "Sn 5s": 25, "Sn 5p": 1, "the rest": 1}, "states_at_the_fermi_level_per_eV_per_atom_of_its_element": {"Sn 5s": 0.75, "Sn 5p": 0.034, "I 5p": 0.81}}, "structure": {"cell": {"a": 8.653, "c": 20.914}, "sites": [["Li", "3a", 0, 0, 0], ["Sn", "9e", 0.5, 0, 0], ["I", "6c", 0, 0, 0.2415], ["I", "18h", 0.1614, 0.8386, 0.0855]], "relaxed_in": "r²SCAN+rVV10", "starting_structure": "a calculated one from the Alexandria database"}, "ground_state": {"method": "r²SCAN+rVV10", "program": "our DFT code", "energy_above_hull_meV_per_atom": 21, "magnetic_order": "none"}, "notes_on_the_results": {"notes": ["Part of Sn 5p lies far down, among the s bands, which pull its lower mark down to −12.3 eV, and can pull its centre too, which comes out at −4.10 eV, so neither is given as a value.", "Within 1.5 eV of the Fermi level the density of states, per eV and atom and averaged over about 0.1 eV, is highest (1.46) at the lower end of that range. Within 1.5 eV of the Fermi level it is lowest (0.000) at +1.30 eV.", "The remaining notes are on the crystal's structure and ground state.", "The crystal's relaxation began in space group C2/m with 12 atoms in the primitive cell, and ended within 0.03 Å of the higher symmetry of space group R-3m.", "The ground state's Fermi level lies about 0.2 eV below a gap of about 2.2 eV, with 1 hole between them for every 12 atoms.", "In our runs, under 1% of the halogen-rich crystals that began from a measured structure were metals without moments. So the real crystal may distort, split its valences or take moments, and have a gap, though HSE06 seldom opened one in such a metal's own structure."]}, "run_times": {"this_property": ["Our DFT code, r²SCAN+rVV10 single point with density of states (12 atoms, 5×5×5 k-mesh, 10×10×10 k-mesh for the density of states): 2.3 min on 16 vCPUs (Intel Xeon)."]}}